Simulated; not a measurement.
{"formula": "HfCoAs", "space_group": "F-43m", "property": "elastic stiffness", "method": {"name": "r²SCAN, from the stresses under strains of about 1% with the atoms relaxed, at 0 K", "program": "dft", "known_error": "In our tests of r²SCAN on semiconductors and insulators without moments, the bulk modulus was typically 6% from the measured one (167 crystals), and the shear modulus 4%, mostly too high (57)."}, "notes": ["The constants are the independent ones, in Voigt's notation.", "The first three moduli are a polycrystal's, as Hill's means of Reuss's and Voigt's bounds, and they give the sound speeds and the Debye temperature. The hydrostatic bulk modulus is a single crystal's, in the limit of zero pressure. The minimum conductivity is Cahill's estimate of what vibrations alone would carry in the same solid fully disordered, at high temperature, and isn't the crystal's.", "An elastically stable crystal can still have unstable vibrations.", "The values leave out spin–orbit coupling.", "The remaining notes are on the crystal's structure and ground state.", "The gap in r²SCAN is typically 20 to 30% too narrow, by our tests."], "values": {"bulk_modulus_GPa": 171, "shear_modulus_GPa": 93.0, "young_modulus_GPa": 236, "poisson_ratio": 0.27, "elastically_stable": true, "elastic_constants_GPa": {"C11": 301, "C12": 106, "C44": 90.0}, "density_g_per_cm3": 10.8, "hydrostatic_bulk_modulus_GPa": 171, "bulk_modulus_bounds_GPa": [171, 171], "shear_modulus_bounds_GPa": [92.9, 93.1], "universal_anisotropy_index": 0.01, "bulk_over_shear_modulus": 1.84, "young_moduli_along_x_y_z_GPa": [246, 246, 246], "linear_compressibilities_along_x_y_z_per_TPa": [1.95, 1.95, 1.95], "longitudinal_sound_speed_km_per_s": 5.22, "transverse_sound_speed_km_per_s": 2.93, "mean_sound_speed_km_per_s": 3.26, "debye_temperature_K": 386, "minimum_lattice_thermal_conductivity_W_per_m_K": 0.97}, "structure": {"cell": {"a": 5.769}, "sites": [["Hf", "4a", 0, 0, 0], ["Co", "4c", 0.25, 0.25, 0.25], ["As", "4b", 0.5, 0.5, 0.5]], "relaxed_in": "r²SCAN", "starting_structure": "a calculated one from the Alexandria database"}, "ground_state": {"method": "r²SCAN", "program": "dft", "energy_above_hull_meV_per_atom": 0, "magnetic_order": "none"}, "run_times": {"this_property": ["r²SCAN relaxation in a fixed cell for the elastic constants, 2 runs (3 atoms, 7×7×7 k-mesh, 3 steps): 12 to 13 s each on 4 vCPUs (AMD EPYC)."]}}